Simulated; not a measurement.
{"series": "ZrO2 with n uncompensated anion vacancies, in a cell of 32 formula units, as a (001) film at +2% strain", "what_changes": "the number n", "about": "These values are gathered from the members' own records, and the series may have further members that aren't given here. A pair of members is compared in the methods that have both. The methods disagree on it if two put it in opposite orders, each by more than any stated margin, and it's otherwise too close to tell if one is within that margin. Signs are counted likewise. A percentage is null where the mean size is within the margin. Agreement between methods doesn't show that they're right.", "quantities": [{"quantity": "the monoclinic (P2₁/c) phase's energy over that of the polar phase in the film's named orientation, in meV per formula unit", "methods_and_checks": ["DFT, from structures that the learned potential PET-MAD proposed. Each semilocal functional has its own relaxations, and any other method is a single point on those of r²SCAN+rVV10. A film is a bulk cell, strained from its own composition's stress-free polar phase. This phase takes its lowest orientation on that plane in r²SCAN+rVV10, while the polar one that it's set against isn't turned. The other methods mostly keep that orientation, which needn't be their lowest. The nearest checks against measurements follow, for r²SCAN+rVV10. The tetragonal phase's energy over the monoclinic's at 0 K, against the heats of that change in hot HfO2 and ZrO2: 28% too high on 2 values (mark 30%); the change is 98% off. This missed our marks. Whether the dopants with which one lab found a high remanent polarisation (Y, La, Sr, Ba, Nd, Sm and Er) favour polar over monoclinic HfO2, at 6.25%, more than those with a low one (Al, Ga, In, Mg, Co and Ni): 42 of 42 pairs go the right way. This met our marks. The order within either group wasn't tested. Which way HfO2's phases move with more Y, Sr, Ba, Mg or Ce, against experiment: 5 of 6 go the right way. This met our marks. The wrong one is Mg's."], "members": [{"member": "n = 0 (Zr32O64)", "r²SCAN+rVV10": -64.8, "r²SCAN": -81.5, "PBEsol": -83.5, "LDA": -71.6, "HSE06": -100.4, "RPA@r²SCAN": -81.3}, {"member": "n = 1 (Zr32O63)", "r²SCAN+rVV10": -57.9, "r²SCAN": -75.0, "PBEsol": -76.2, "LDA": -63.6, "HSE06": -94.8}, {"member": "n = 2 (Zr32O62)", "r²SCAN+rVV10": -56.4, "r²SCAN": -73.3, "PBEsol": -72.5, "LDA": -60.8, "HSE06": -92.7}], "agreement": {"margin": 2.0, "all methods": {"on_each_member's_sign": {"agree": 3, "disagree": 0}, "on_each_pair's_order": {"agree": 2, "disagree": 0, "too_close_to_tell": 1}}, "r²SCAN against r²SCAN+rVV10": {"on_each_member's_sign": {"agree": 3, "disagree": 0}, "on_each_pair's_order": {"agree": 2, "disagree": 0, "too_close_to_tell": 1}, "mean_difference": -16.9, "mean_absolute_difference_as_percent_of_the_mean_size": 28.3, "mean_absolute_difference_in_changes_between_members_as_percent_of_their_mean_size": 4.8}, "PBEsol against r²SCAN+rVV10": {"on_each_member's_sign": {"agree": 3, "disagree": 0}, "on_each_pair's_order": {"agree": 2, "disagree": 0, "too_close_to_tell": 1}, "mean_difference": -17.7, "mean_absolute_difference_as_percent_of_the_mean_size": 29.6, "mean_absolute_difference_in_changes_between_members_as_percent_of_their_mean_size": 31.0}, "LDA against r²SCAN+rVV10": {"on_each_member's_sign": {"agree": 3, "disagree": 0}, "on_each_pair's_order": {"agree": 2, "disagree": 0, "too_close_to_tell": 1}, "mean_difference": -5.63, "mean_absolute_difference_as_percent_of_the_mean_size": 9.4, "mean_absolute_difference_in_changes_between_members_as_percent_of_their_mean_size": 28.6}, "HSE06 against r²SCAN+rVV10": {"on_each_member's_sign": {"agree": 3, "disagree": 0}, "on_each_pair's_order": {"agree": 2, "disagree": 0, "too_close_to_tell": 1}, "mean_difference": -36.3, "mean_absolute_difference_as_percent_of_the_mean_size": 60.7, "mean_absolute_difference_in_changes_between_members_as_percent_of_their_mean_size": 15.5}}}, {"quantity": "the tetragonal (P4₂/nmc) phase's energy over that of the polar phase in the film's named orientation, in meV per formula unit", "methods_and_checks": ["DFT, from structures that the learned potential PET-MAD proposed. Each semilocal functional has its own relaxations, and any other method is a single point on those of r²SCAN+rVV10. A film is a bulk cell, strained from its own composition's stress-free polar phase. This phase takes its lowest orientation on that plane in r²SCAN+rVV10, while the polar one that it's set against isn't turned. The other methods mostly keep that orientation, which needn't be their lowest. The nearest checks against measurements follow, for r²SCAN+rVV10. The tetragonal phase's energy over the monoclinic's at 0 K, against the heats of that change in hot HfO2 and ZrO2: 28% too high on 2 values (mark 30%); the change is 98% off. This missed our marks. Whether the dopants with which one lab found a high remanent polarisation (Y, La, Sr, Ba, Nd, Sm and Er) favour polar over monoclinic HfO2, at 6.25%, more than those with a low one (Al, Ga, In, Mg, Co and Ni): 42 of 42 pairs go the right way. This met our marks. The order within either group wasn't tested. Which way HfO2's phases move with more Y, Sr, Ba, Mg or Ce, against experiment: 5 of 6 go the right way. This met our marks. The wrong one is Mg's."], "members": [{"member": "n = 0 (Zr32O64)", "note": "Its own record lists a doubt. The cell that is listed as tetragonal is so only on average. It has distorted with the cell's own period, and only 0% of the Hf and Zr that could have eight bonds keep them. An undistorted tetragonal phase would lie higher. In PBEsol, the tetragonal phase distorted past our own limits for counting it as that phase. The single point of the tetragonal phase gave no value in RPA.", "r²SCAN+rVV10": -13.9, "r²SCAN": -30.3, "LDA": -19.2, "HSE06": -47.5}, {"member": "n = 1 (Zr32O63)", "note": "Its own record lists a doubt. The cell that is listed as tetragonal is so only on average. It has distorted with the cell's own period, and only 0% of the Hf and Zr that could have eight bonds keep them. An undistorted tetragonal phase would lie higher. In PBEsol, the tetragonal phase distorted past our own limits for counting it as that phase.", "r²SCAN+rVV10": -12.7, "r²SCAN": -29.3, "LDA": -17.0, "HSE06": -47.5}, {"member": "n = 2 (Zr32O62)", "note": "No value, as the tetragonal phase relaxed to a structure nearer to the monoclinic phase."}], "agreement": {"margin": 2.0, "all methods": {"on_each_member's_sign": {"agree": 2, "disagree": 0}, "on_each_pair's_order": {"agree": 0, "disagree": 0, "too_close_to_tell": 1}}, "r²SCAN against r²SCAN+rVV10": {"on_each_member's_sign": {"agree": 2, "disagree": 0}, "on_each_pair's_order": {"agree": 0, "disagree": 0, "too_close_to_tell": 1}, "mean_difference": -16.5, "mean_absolute_difference_as_percent_of_the_mean_size": 124.1, "mean_absolute_difference_in_changes_between_members_as_percent_of_their_mean_size": null}, "LDA against r²SCAN+rVV10": {"on_each_member's_sign": {"agree": 2, "disagree": 0}, "on_each_pair's_order": {"agree": 0, "disagree": 0, "too_close_to_tell": 1}, "mean_difference": -4.8, "mean_absolute_difference_as_percent_of_the_mean_size": 36.1, "mean_absolute_difference_in_changes_between_members_as_percent_of_their_mean_size": null}, "HSE06 against r²SCAN+rVV10": {"on_each_member's_sign": {"agree": 2, "disagree": 0}, "on_each_pair's_order": {"agree": 0, "disagree": 0, "too_close_to_tell": 1}, "mean_difference": -34.2, "mean_absolute_difference_as_percent_of_the_mean_size": 257.1, "mean_absolute_difference_in_changes_between_members_as_percent_of_their_mean_size": null}}}, {"quantity": "the best-oriented polar phase's energy over that of the polar phase in the film's named orientation, in meV per formula unit", "methods_and_checks": ["DFT, from structures that the learned potential PET-MAD proposed. Each semilocal functional has its own relaxations, and any other method is a single point on those of r²SCAN+rVV10. A film is a bulk cell, strained from its own composition's stress-free polar phase. This phase takes its lowest orientation on that plane in r²SCAN+rVV10, while the polar one that it's set against isn't turned. The other methods mostly keep that orientation, which needn't be their lowest. The nearest checks against measurements follow, for r²SCAN+rVV10. The tetragonal phase's energy over the monoclinic's at 0 K, against the heats of that change in hot HfO2 and ZrO2: 28% too high on 2 values (mark 30%); the change is 98% off. This missed our marks. Whether the dopants with which one lab found a high remanent polarisation (Y, La, Sr, Ba, Nd, Sm and Er) favour polar over monoclinic HfO2, at 6.25%, more than those with a low one (Al, Ga, In, Mg, Co and Ni): 42 of 42 pairs go the right way. This met our marks. The order within either group wasn't tested. Which way HfO2's phases move with more Y, Sr, Ba, Mg or Ce, against experiment: 5 of 6 go the right way. This met our marks. The wrong one is Mg's."], "members": [{"member": "n = 0 (Zr32O64)", "r²SCAN+rVV10": -11.3, "r²SCAN": -11.4, "PBEsol": -10.3, "LDA": -9.6, "HSE06": -12.4, "RPA@r²SCAN": -14.8}, {"member": "n = 1 (Zr32O63)", "r²SCAN+rVV10": -8.8, "r²SCAN": -9.2, "PBEsol": -7.8, "LDA": -6.6, "HSE06": -10.5}, {"member": "n = 2 (Zr32O62)", "r²SCAN+rVV10": -5.9, "r²SCAN": -6.7, "PBEsol": -4.8, "LDA": -3.0, "HSE06": -8.3}], "agreement": {"margin": 2.0, "all methods": {"on_each_member's_sign": {"agree": 3, "disagree": 0}, "on_each_pair's_order": {"agree": 2, "disagree": 0, "too_close_to_tell": 1}}, "r²SCAN against r²SCAN+rVV10": {"on_each_member's_sign": {"agree": 3, "disagree": 0}, "on_each_pair's_order": {"agree": 3, "disagree": 0}, "mean_difference": -0.433, "mean_absolute_difference_as_percent_of_the_mean_size": 5.0, "mean_absolute_difference_in_changes_between_members_as_percent_of_their_mean_size": 13.0}, "PBEsol against r²SCAN+rVV10": {"on_each_member's_sign": {"agree": 3, "disagree": 0}, "on_each_pair's_order": {"agree": 3, "disagree": 0}, "mean_difference": 1.03, "mean_absolute_difference_as_percent_of_the_mean_size": 11.9, "mean_absolute_difference_in_changes_between_members_as_percent_of_their_mean_size": 1.9}, "LDA against r²SCAN+rVV10": {"on_each_member's_sign": {"agree": 3, "disagree": 0}, "on_each_pair's_order": {"agree": 3, "disagree": 0}, "mean_difference": 2.27, "mean_absolute_difference_as_percent_of_the_mean_size": 26.2, "mean_absolute_difference_in_changes_between_members_as_percent_of_their_mean_size": 22.2}, "HSE06 against r²SCAN+rVV10": {"on_each_member's_sign": {"agree": 3, "disagree": 0}, "on_each_pair's_order": {"agree": 2, "disagree": 0, "too_close_to_tell": 1}, "mean_difference": -1.73, "mean_absolute_difference_as_percent_of_the_mean_size": 20.0, "mean_absolute_difference_in_changes_between_members_as_percent_of_their_mean_size": 24.1}}}, {"quantity": "the polar phase's gap, in eV", "methods_and_checks": ["DFT, from structures that the learned potential PET-MAD proposed. Each semilocal functional has its own relaxations, and any other method is a single point on those of r²SCAN+rVV10. A film is a bulk cell, strained from its own composition's stress-free polar phase. The gap counts a defect's level. The nearest checks against measurements follow. The HSE06 gap, against a film of Hf0.5Zr0.5O2: 6% too high on 1 value (mark 10%). This met our marks."], "members": [{"member": "n = 0 (Zr32O64)", "r²SCAN+rVV10": 4.4, "r²SCAN": 4.44, "PBEsol": 3.88, "LDA": 3.87, "HSE06": 5.52, "G₀W₀@r²SCAN": 5.74}, {"member": "n = 1 (Zr32O63)", "r²SCAN+rVV10": 1.6, "r²SCAN": 1.58, "PBEsol": 1.27, "LDA": 1.24, "HSE06": 2.22}, {"member": "n = 2 (Zr32O62)", "r²SCAN+rVV10": 1.54, "r²SCAN": 1.52, "PBEsol": 1.23, "LDA": 1.2, "HSE06": 2.14}], "agreement": {"margin": 0.03, "all methods": {"on_each_member's_sign": {"agree": 3, "disagree": 0}, "on_each_pair's_order": {"agree": 3, "disagree": 0}}, "r²SCAN against r²SCAN+rVV10": {"on_each_member's_sign": {"agree": 3, "disagree": 0}, "on_each_pair's_order": {"agree": 3, "disagree": 0}, "mean_difference": 0.0, "mean_absolute_difference_as_percent_of_the_mean_size": 1.1, "mean_absolute_difference_in_changes_between_members_as_percent_of_their_mean_size": 2.1}, "PBEsol against r²SCAN+rVV10": {"on_each_member's_sign": {"agree": 3, "disagree": 0}, "on_each_pair's_order": {"agree": 3, "disagree": 0}, "mean_difference": -0.387, "mean_absolute_difference_as_percent_of_the_mean_size": 15.4, "mean_absolute_difference_in_changes_between_members_as_percent_of_their_mean_size": 7.3}, "LDA against r²SCAN+rVV10": {"on_each_member's_sign": {"agree": 3, "disagree": 0}, "on_each_pair's_order": {"agree": 3, "disagree": 0}, "mean_difference": -0.41, "mean_absolute_difference_as_percent_of_the_mean_size": 16.3, "mean_absolute_difference_in_changes_between_members_as_percent_of_their_mean_size": 6.6}, "HSE06 against r²SCAN+rVV10": {"on_each_member's_sign": {"agree": 3, "disagree": 0}, "on_each_pair's_order": {"agree": 3, "disagree": 0}, "mean_difference": 0.78, "mean_absolute_difference_as_percent_of_the_mean_size": 31.0, "mean_absolute_difference_in_changes_between_members_as_percent_of_their_mean_size": 18.2}}}, {"quantity": "the barrier to uniform reversal by the tetragonal structure, in meV per formula unit", "methods_and_checks": ["DFT, from structures that the learned potential PET-MAD proposed. Each semilocal functional has its own relaxations, and any other method is a single point on those of r²SCAN+rVV10. A film is a bulk cell, strained from its own composition's stress-free polar phase. A barrier is its top over the starting state, so it leaves out the larger climb from any lower structure on the way. Barriers have no measured values. The nearest checks against measurements follow, for r²SCAN+rVV10. The steepest slope of a uniform reversal's energy against its polarisation, on the route where it's least, against the coercive fields along c of (111) HfO2 films with Ce, Y or Zr: 7.7 times as large on 5 values (mark 50%). This missed our marks. Films switch by nuclei and moving walls."], "members": [{"member": "n = 0 (Zr32O64)", "note": "Its own record lists a doubt. In r²SCAN the band by the tetragonal structure falls into another phase, and has its top between two forms of that, so its top (31.4 meV per formula unit) isn't counted as this route's barrier. In PBEsol the band by the tetragonal structure falls into another phase, and has its top between two forms of that, so its top (40.5 meV per formula unit) isn't counted as this route's barrier.", "r²SCAN+rVV10": 40.3, "LDA": 45.2, "HSE06": 41.1, "RPA@r²SCAN": 47.7}, {"member": "n = 1 (Zr32O63)", "note": "Its own record lists a doubt. In LDA, the top of the route by the tetragonal structure didn't settle, so it has no value there. In r²SCAN the band by the tetragonal structure settled on another way than in r²SCAN+rVV10, so its top (17.5 meV per formula unit) isn't counted as this route's barrier. In PBEsol the band by the tetragonal structure settled on another way than in r²SCAN+rVV10, so its top (42.3 meV per formula unit) isn't counted as this route's barrier. In LDA the band by the tetragonal structure settled on another way than in r²SCAN+rVV10, so its top isn't counted as this route's barrier.", "r²SCAN+rVV10": 41.0, "HSE06": 40.5}, {"member": "n = 2 (Zr32O62)", "note": "No value, for a reason that its own record gives."}], "agreement": {"margin": 2.0, "all methods": {"on_each_member's_sign": {"agree": 2, "disagree": 0}, "on_each_pair's_order": {"agree": 0, "disagree": 0, "too_close_to_tell": 1}}, "HSE06 against r²SCAN+rVV10": {"on_each_member's_sign": {"agree": 2, "disagree": 0}, "on_each_pair's_order": {"agree": 0, "disagree": 0, "too_close_to_tell": 1}, "mean_difference": 0.15, "mean_absolute_difference_as_percent_of_the_mean_size": 1.6, "mean_absolute_difference_in_changes_between_members_as_percent_of_their_mean_size": null}}}, {"quantity": "the barrier to uniform reversal across the cation planes, in meV per formula unit", "methods_and_checks": ["DFT, from structures that the learned potential PET-MAD proposed. Each semilocal functional has its own relaxations, and any other method is a single point on those of r²SCAN+rVV10. A film is a bulk cell, strained from its own composition's stress-free polar phase. A barrier is its top over the starting state, so it leaves out the larger climb from any lower structure on the way. Barriers have no measured values. The nearest checks against measurements follow, for r²SCAN+rVV10. The steepest slope of a uniform reversal's energy against its polarisation, on the route where it's least, against the coercive fields along c of (111) HfO2 films with Ce, Y or Zr: 7.7 times as large on 5 values (mark 50%). This missed our marks. Films switch by nuclei and moving walls."], "members": [{"member": "n = 0 (Zr32O64)", "r²SCAN+rVV10": 137.0, "r²SCAN": 157.2, "PBEsol": 140.4, "LDA": 126.2, "HSE06": 180.5, "RPA@r²SCAN": 146.0}, {"member": "n = 1 (Zr32O63)", "r²SCAN+rVV10": 122.1, "r²SCAN": 142.9, "PBEsol": 124.4, "LDA": 108.1, "HSE06": 166.0}, {"member": "n = 2 (Zr32O62)", "r²SCAN+rVV10": 106.6, "r²SCAN": 127.9, "PBEsol": 108.1, "LDA": 89.7, "HSE06": 150.8}], "agreement": {"margin": 2.0, "all methods": {"on_each_member's_sign": {"agree": 3, "disagree": 0}, "on_each_pair's_order": {"agree": 3, "disagree": 0}}, "r²SCAN against r²SCAN+rVV10": {"on_each_member's_sign": {"agree": 3, "disagree": 0}, "on_each_pair's_order": {"agree": 3, "disagree": 0}, "mean_difference": 20.8, "mean_absolute_difference_as_percent_of_the_mean_size": 17.0, "mean_absolute_difference_in_changes_between_members_as_percent_of_their_mean_size": 3.6}, "PBEsol against r²SCAN+rVV10": {"on_each_member's_sign": {"agree": 3, "disagree": 0}, "on_each_pair's_order": {"agree": 3, "disagree": 0}, "mean_difference": 2.4, "mean_absolute_difference_as_percent_of_the_mean_size": 2.0, "mean_absolute_difference_in_changes_between_members_as_percent_of_their_mean_size": 6.3}, "LDA against r²SCAN+rVV10": {"on_each_member's_sign": {"agree": 3, "disagree": 0}, "on_each_pair's_order": {"agree": 3, "disagree": 0}, "mean_difference": -13.9, "mean_absolute_difference_as_percent_of_the_mean_size": 11.4, "mean_absolute_difference_in_changes_between_members_as_percent_of_their_mean_size": 20.1}, "HSE06 against r²SCAN+rVV10": {"on_each_member's_sign": {"agree": 3, "disagree": 0}, "on_each_pair's_order": {"agree": 3, "disagree": 0}, "mean_difference": 43.9, "mean_absolute_difference_as_percent_of_the_mean_size": 36.0, "mean_absolute_difference_in_changes_between_members_as_percent_of_their_mean_size": 2.3}}}, {"quantity": "the barrier on the lowest free path found, in meV per formula unit", "methods_and_checks": ["DFT, from structures that the learned potential PET-MAD proposed. Each semilocal functional has its own relaxations, and any other method is a single point on those of r²SCAN+rVV10. A film is a bulk cell, strained from its own composition's stress-free polar phase. A barrier is its top over the starting state, so it leaves out the larger climb from any lower structure on the way. On a free path the rows of atoms needn't reverse in step, so its barrier depends on the cell's size. The main method is r²SCAN+rVV10. The other methods have only the saddle that is highest in the main one. Barriers have no measured values. The nearest checks against measurements follow, for r²SCAN+rVV10. The steepest slope of a uniform reversal's energy against its polarisation, on the route where it's least, against the coercive fields along c of (111) HfO2 films with Ce, Y or Zr: 7.7 times as large on 5 values (mark 50%). This missed our marks. Films switch by nuclei and moving walls."], "members": [{"member": "n = 0 (Zr32O64)", "note": "No value, for a reason that its own record gives."}, {"member": "n = 1 (Zr32O63)", "note": "Its own record lists a doubt. In PBEsol and LDA no saddle was found near the free path's top, so it has no value there. In PET-MAD the free path passes through a structure 58 meV per formula unit below both polar states. The barrier that is given counts from the start, and the climb out of that structure is larger. On the free path HSE06 has only a point at the r²SCAN+rVV10 top, and is much lower there. Its own top may lie elsewhere on that path and be higher.", "r²SCAN+rVV10": 20.9, "r²SCAN": 13.4, "HSE06": 6.6}, {"member": "n = 2 (Zr32O62)", "note": "Its own record lists a doubt. In r²SCAN no saddle was found near the free path's top, so it has no value there. In PET-MAD the free path passes through a structure 68 meV per formula unit below both polar states. The barrier that is given counts from the start, and the climb out of that structure is larger. On the free path HSE06 has only a point at the r²SCAN+rVV10 top, and is much lower there. Its own top may lie elsewhere on that path and be higher.", "r²SCAN+rVV10": 19.2, "PBEsol": 17.1, "LDA": 25.3, "HSE06": 8.0}], "agreement": {"margin": 2.0, "all methods": {"on_each_member's_sign": {"agree": 2, "disagree": 0}, "on_each_pair's_order": {"agree": 0, "disagree": 0, "too_close_to_tell": 1}}, "HSE06 against r²SCAN+rVV10": {"on_each_member's_sign": {"agree": 2, "disagree": 0}, "on_each_pair's_order": {"agree": 0, "disagree": 0, "too_close_to_tell": 1}, "mean_difference": -12.8, "mean_absolute_difference_as_percent_of_the_mean_size": 63.6, "mean_absolute_difference_in_changes_between_members_as_percent_of_their_mean_size": null}}}, {"quantity": "the polarisation that reverses by the tetragonal structure, in μC/cm²", "methods_and_checks": ["DFT, from structures that the learned potential PET-MAD proposed. Each semilocal functional has its own relaxations, and any other method is a single point on those of r²SCAN+rVV10. A film is a bulk cell, strained from its own composition's stress-free polar phase. The nearest checks against measurements follow, for r²SCAN+rVV10. The polarisation by the tetragonal route, against spontaneous ones inferred from Y-doped HfO2 films: 12% off on 3 values (mark 20%). This met our marks. That polarisation, against √3 times the remanent one of (111) HfO2 films with Ce, Y or Zr: 2.1 times as large on 5 values (mark 20%); the changes are 46% off; 2 of 2 go the right way. This missed our marks. A remanent value counts only the part of a film that is polar and switches."], "members": [{"member": "n = 0 (Zr32O64)", "r²SCAN+rVV10": 45.5, "r²SCAN": 42.7, "PBEsol": 46.5, "LDA": 50.2}, {"member": "n = 1 (Zr32O63)", "r²SCAN+rVV10": 47.1, "r²SCAN": 43.8, "PBEsol": 48.2, "LDA": 52.0}, {"member": "n = 2 (Zr32O62)", "note": "Its own record lists a doubt. In images of the route by the tetragonal structure, the DFT code warned of cancelled_moments, changed_order and no_initial_moments.", "r²SCAN+rVV10": 48.8, "r²SCAN": 45.6}], "agreement": {"margin": 0.3, "all methods": {"on_each_member's_sign": {"agree": 3, "disagree": 0}, "on_each_pair's_order": {"agree": 3, "disagree": 0}}, "r²SCAN against r²SCAN+rVV10": {"on_each_member's_sign": {"agree": 3, "disagree": 0}, "on_each_pair's_order": {"agree": 3, "disagree": 0}, "mean_difference": -3.1, "mean_absolute_difference_as_percent_of_the_mean_size": 6.6, "mean_absolute_difference_in_changes_between_members_as_percent_of_their_mean_size": 15.2}, "PBEsol against r²SCAN+rVV10": {"on_each_member's_sign": {"agree": 2, "disagree": 0}, "on_each_pair's_order": {"agree": 1, "disagree": 0}, "mean_difference": 1.05, "mean_absolute_difference_as_percent_of_the_mean_size": 2.3, "mean_absolute_difference_in_changes_between_members_as_percent_of_their_mean_size": 6.3}, "LDA against r²SCAN+rVV10": {"on_each_member's_sign": {"agree": 2, "disagree": 0}, "on_each_pair's_order": {"agree": 1, "disagree": 0}, "mean_difference": 4.8, "mean_absolute_difference_as_percent_of_the_mean_size": 10.4, "mean_absolute_difference_in_changes_between_members_as_percent_of_their_mean_size": 12.5}}}, {"quantity": "the polarisation that reverses across the cation planes, in μC/cm²", "methods_and_checks": ["DFT, from structures that the learned potential PET-MAD proposed. Each semilocal functional has its own relaxations, and any other method is a single point on those of r²SCAN+rVV10. A film is a bulk cell, strained from its own composition's stress-free polar phase. The nearest checks against measurements follow, for r²SCAN+rVV10. The polarisation by the tetragonal route, against spontaneous ones inferred from Y-doped HfO2 films: 12% off on 3 values (mark 20%). This met our marks. That polarisation, against √3 times the remanent one of (111) HfO2 films with Ce, Y or Zr: 2.1 times as large on 5 values (mark 20%); the changes are 46% off; 2 of 2 go the right way. This missed our marks. A remanent value counts only the part of a film that is polar and switches."], "members": [{"member": "n = 0 (Zr32O64)", "r²SCAN+rVV10": 70.0, "r²SCAN": 72.2, "PBEsol": 69.5, "LDA": 67.5}, {"member": "n = 1 (Zr32O63)", "r²SCAN+rVV10": 68.4, "r²SCAN": 71.1, "PBEsol": 67.8, "LDA": 65.8}, {"member": "n = 2 (Zr32O62)", "r²SCAN+rVV10": 66.7, "r²SCAN": 69.3, "PBEsol": 66.0, "LDA": 63.9}], "agreement": {"margin": 0.3, "all methods": {"on_each_member's_sign": {"agree": 3, "disagree": 0}, "on_each_pair's_order": {"agree": 3, "disagree": 0}}, "r²SCAN against r²SCAN+rVV10": {"on_each_member's_sign": {"agree": 3, "disagree": 0}, "on_each_pair's_order": {"agree": 3, "disagree": 0}, "mean_difference": 2.5, "mean_absolute_difference_as_percent_of_the_mean_size": 3.7, "mean_absolute_difference_in_changes_between_members_as_percent_of_their_mean_size": 15.2}, "PBEsol against r²SCAN+rVV10": {"on_each_member's_sign": {"agree": 3, "disagree": 0}, "on_each_pair's_order": {"agree": 3, "disagree": 0}, "mean_difference": -0.6, "mean_absolute_difference_as_percent_of_the_mean_size": 0.9, "mean_absolute_difference_in_changes_between_members_as_percent_of_their_mean_size": 6.1}, "LDA against r²SCAN+rVV10": {"on_each_member's_sign": {"agree": 3, "disagree": 0}, "on_each_pair's_order": {"agree": 3, "disagree": 0}, "mean_difference": -2.63, "mean_absolute_difference_as_percent_of_the_mean_size": 3.9, "mean_absolute_difference_in_changes_between_members_as_percent_of_their_mean_size": 9.1}}}]}